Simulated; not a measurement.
{"formula": "Hf", "space_group": "P6_3/mmc", "property": "phonon-limited electrical resistivity", "method": {"name": "Harmonic phonons and their coupling to the electrons by linear response in PBEsol, with spin–orbit coupling, and then the Boltzmann equation, whose result our own script scales to the converged plasma energy", "program": "dft", "known_error": "In our tests on 16 heavy metals it gave 0.6 to 1.3 times the measured resistivities, and typically 0.85 times."}, "notes": ["The mesh of phonons stands for a supercell 13 Å wide. The electrons' smearing of 0.4 eV, with which the phonons were calculated, can hide a weak charge-density wave. For the sums over the Fermi surface, the phonons and their coupling were interpolated onto a much denser mesh.", "The resistivity that is given without an axis is the inverse of the conductivity's mean over directions, the mean free path is a mean too, and the plasma energy a root mean square.", "In our tests on 19 superconductors, which were without spin–orbit coupling, λ in PBEsol missed the value inferred from experiment by a factor of 1.4 on average.", "It's in PBEsol since we don't run r²SCAN's linear response with spin–orbit coupling.", "The remaining notes are on the crystal's structure and ground state.", "A crystal with this formula and space group has been made, but this one began from another, predicted structure, and needn't have the same arrangement of atoms."], "caution": "Some of these results are doubtful; see the notes after them.", "values": {"resistivity_300K_microohm_cm": 50, "resistivity_by_axis_300K_microohm_cm": {"a": 43, "c": 73}, "resistivity_rise_300K_percent_per_K": 0.34, "resistivity_77K_microohm_cm": 10, "resistivity_of_8nm_wire_along_best_of_three_axes_300K_microohm_cm": 51, "current_weighted_mean_free_path_300K_nm": 1.9, "drude_lifetime_300K_fs": 4.5, "electronic_thermal_conductivity_by_wiedemann_franz_300K_W_per_m_K": 15, "plasma_energy_eV": 4.7, "plasma_energy_by_axis_eV": {"a": 5.1, "c": 3.8}, "root_mean_square_fermi_speed_1e6_m_per_s": 0.37, "states_of_both_spins_at_fermi_level_per_eV_per_atom": 1.3, "electron_phonon_coupling_lambda": 0.91, "transport_electron_phonon_coupling": 0.93, "phonon_energy_below_which_half_of_the_transport_coupling_lies_meV": 11, "phonon_energy_below_which_half_of_the_resistivity_at_77K_lies_meV": 10}, "measured": ["Measured on Hf (hcp, P63/mmc): electron–phonon coupling constant 0.41 (by McMillan's formula, from Tc and Debye temperature with mu* = 0.17).", "Measured on Hf (α hcp, P63/mmc): resistivity 30 μΩ cm.", "Measured on Hf (hexagonal, P63/mmc): resistivity 32 μΩ cm (single crystal, in the basal plane, 273 K).", "Measured on Hf (hexagonal, P63/mmc): resistivity 32.7 μΩ cm (single crystal, along c, 273 K).", "Measured on Hf (hcp, P63/mmc): resistivity 29.6 μΩ cm.", "Measured on Hf (hcp, P63/mmc): resistivity 35.1 μΩ cm (298 K)."], "structure": {"cell": {"a": 3.184, "c": 15.374}, "sites": [["Hf", "2b", 0, 0, 0.25], ["Hf", "4f", "1/3", "2/3", 0.083]], "relaxed_in": "r²SCAN", "starting_structure": "a calculated one from the Alexandria database"}, "ground_state": {"method": "r²SCAN", "program": "dft", "energy_above_hull_meV_per_atom": 65, "magnetic_order": "none"}, "notes_on_the_results": {"notes": ["The values aren't for the structure given, but for the one to which it relaxes again in PBEsol without spin–orbit coupling, where its volume is 3.8% smaller.", "In μΩ cm, the resistivity is 1207 times the transport coupling, λ_tr, over the square of the plasma energy in eV, times 0.98 for how fully 300 K excites the phonons, and times 0.98 for the rest: the current favours the states that scatter least, and the bands change within kT of the Fermi level. The rise with temperature and the value at 77 K are by Ziman's formula, which at 77 K lay 10 to 80% above the full Boltzmann equation in our tests.", "The mean free path is so short that a real crystal's resistivity would begin to saturate, below the value given. The wire is a square one along a, the best of three directions at right angles, whose walls scatter every electron diffusely. Wires in other directions may differ: in our two tests on cubic metals, they gave up to 7% more in NiAl, and about twice as much in ReO₃.", "The mean free path isn't scaled to the converged plasma energy, and its convergence with the mesh for the Fermi surface wasn't checked. With an eighth of the points on the mesh for the Fermi surface, the resistivity comes out within 1%, and the wire's differs by 1%. The full mesh's density of states is within 3% of the converged one. The phonons' own mesh wasn't refined. At q = (0, 0, 0.5) and q = (0.5, 0, 0.5) in the reciprocal axes of the cell that is given, where a distortion would double the primitive cell, the phonons are merely interpolated, so an instability there could be missed.", "The remaining notes are on the crystal's structure and ground state.", "Another structure of this formula, a measured one (COD 1539076) in space group P6_3/mmc too but with its atoms arranged differently, lies 65 meV per atom below the crystal."]}, "run_times": {"this_property": ["PBEsol single point, 2 runs (6 atoms): 5 s (98 k-points) and 9 s (1,024 k-points) on 4 vCPUs (AMD EPYC).", "PBEsol relaxation (6 atoms, 432 k-points, 5 steps): 16 s on 4 vCPUs (Intel Xeon).", "PBEsol+SOC DFPT electron–phonon coupling with its ground state, Boltzmann resistivity and Eliashberg equations (6 atoms, 432 k-points, 16-point q-mesh, 8,192-point fine k- and q-mesh): 79 min on 60 vCPUs (Intel Xeon).", "Together these used 79 vCPU-hours."]}}